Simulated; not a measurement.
{"formula": "AgAuGa2O4", "space_group": "P-6m2", "property": "lattice thermal conductivity", "of": {"temperature_K": 300}, "method": {"name": "the phonons' Boltzmann equation with three-phonon, four-phonon and isotope scattering but none by electrons, and wave-like tunnelling between branches, on forces from r²SCAN", "program": "The DFT code, phono3py 4.13 and FourPhonon 1.3, with our own scripts for the force constants", "known_error": "In our test of r²SCAN near 300 K on 44 crystals that are bonded in three dimensions, it lay typically 13% above single crystals' measured values and 50% above polycrystals', and one in ten was off by a factor of 2. None of those was a metal or a magnet, or held hydrogen."}, "notes": ["Ag and Au are ordered here on sites with like surroundings, over which a real sample may mix them at random. The conductivity is the ordered model's. Scattering by disorder is left out, so the disordered alloy's may be several times lower, above all where it mixes unlike masses.", "The conductivity is a mean over directions, for the perfect lattice as it is at 0 K, whether or not that survives to this temperature.", "The force constants were fitted to the forces in 108 randomly displaced supercells, without the long-range forces of Born charges, which need a gap.", "In r²SCAN the crystal has no gap, or one of under 0.1 eV. Heat that electrons carry, which is most of a good metal's, is left out, and so is their scattering of phonons. In our test, InAs, InSb and black phosphorus, whose calculated gaps are under 0.1 eV, came within 13% of their measured conductivities. Cu, TiC and θ-TaN came within 15% of the lattice's part in published calculations that have that scattering, but W was 4 times as high. Al was about 2 to 3.5 times as high as published even without it. TiN, HfN, TaC and NbC, which were checked for their high values, were 4 to 9 times as high as published lattice parts.", "The strongest bonds set the cubic forces' share, which says little of a loosely held atom.", "The carriers' medians are weighted by the heat that each mode carries, and that of the free path needn't be the product of the other two. These medians follow whichever modes still carry the heat, so more scattering can raise them.", "Branches are counted from the lowest at each wavevector.", "The phonons' mesh has 1,445 wavevectors, and a listed mode's share of the heat is that of all its equivalent wavevectors together. The modes nearest Γ also stand for the longer waves that the mesh misses, so their shares, and those of the lowest frequencies, depend on the mesh.", "Tunnelling between branches is in the conductivity, and is left out of the shares of the heat and of the medians.", "The grains' walls are taken to scatter every phonon. The values by axis within one grain include tunnelling.", "An element's sites are numbered in the order in which the structure lists them.", "The heat capacity and the diffusivity too are the vibrations' alone.", "The supercells' electrons are smeared by 0.2 eV, which weakens any anomaly that comes from the Fermi surface.", "Wavevectors q are in the reciprocal axes of the conventional cell.", "The values leave out spin–orbit coupling.", "The remaining notes are on the crystal's structure and ground state.", "r²SCAN puts Cu's and Ag's filled d levels too high, so such a compound's gap is typically 0.8 to 1.5 eV too narrow, and can close."], "caution": "Some of these results are doubtful; see the notes after them.", "values": {"conductivity_W_per_m_K": 20, "conductivity_by_axis_W_per_m_K": {"a": 20, "b": 20, "c": 19}, "isotopically_pure_conductivity_W_per_m_K": 20, "conductivity_in_100_nm_grains_W_per_m_K": 12, "conductivity_by_axis_within_one_100_nm_grain_W_per_m_K": {"a": 14, "b": 14, "c": 9.0}, "frequency_below_which_heat_is_carried_in_100_nm_grains_cm-1": {"50%": 105, "90%": 265}, "percent_of_heat_by_the_lowest_three_branches_in_100_nm_grains": 29, "lattice_thermal_diffusivity_mm2_per_s": 7.3, "isochoric_heat_capacity_MJ_per_m3_K": 2.75, "heat_carriers": {"median_free_path_nm": 49, "median_speed_km_per_s": 2.9, "median_lifetime_ps": 18, "percent_of_heat_capacity_that_carries_half_the_heat": 2.7}, "frequency_below_which_heat_is_carried_cm-1": {"50%": 79, "90%": 216}, "percent_of_heat_by_frequency_cm-1": {"0 to 50": 28, "50 to 100": 32, "100 to 150": 20, "150 to 200": 8, "200 to 250": 4, "250 to 300": 3, "over 300": 4}, "percent_of_heat_by_branch": {"1": 15, "2": 11, "3": 12, "4": 7, "5": 11, "6": 7, "7 to 24": 37}, "modes_that_carry_the_most_heat": [{"branch": 3, "at": "q = (1/17, 0, 1/5)", "equivalent_wavevectors": 12, "frequency_cm-1": 44, "speed_km_per_s": 4.6, "lifetime_ps": 66, "percent_of_heat": 4.1}, {"branch": 1, "at": "q = (1/17, 0, 0)", "equivalent_wavevectors": 6, "frequency_cm-1": 11, "speed_km_per_s": 1.8, "lifetime_ps": 580, "percent_of_heat": 3.3}, {"branch": 5, "at": "q = (0, 0, 1/5)", "equivalent_wavevectors": 2, "frequency_cm-1": 38, "speed_km_per_s": 7.0, "lifetime_ps": 130, "percent_of_heat": 2.6}, {"branch": 1, "at": "q = (2/17, 1/17, 1/5)", "equivalent_wavevectors": 24, "frequency_cm-1": 48, "speed_km_per_s": 3.7, "lifetime_ps": 35, "percent_of_heat": 2.0}, {"branch": 5, "at": "q = (1/17, 0, 2/5)", "equivalent_wavevectors": 12, "frequency_cm-1": 75, "speed_km_per_s": 4.8, "lifetime_ps": 35, "percent_of_heat": 1.8}, {"branch": 2, "at": "q = (1/17, 1/17, 1/5)", "equivalent_wavevectors": 12, "frequency_cm-1": 39, "speed_km_per_s": 4.5, "lifetime_ps": 36, "percent_of_heat": 1.7}, {"branch": 2, "at": "q = (2/17, 0, 1/5)", "equivalent_wavevectors": 12, "frequency_cm-1": 42, "speed_km_per_s": 4.5, "lifetime_ps": 34, "percent_of_heat": 1.5}, {"branch": 2, "at": "q = (1/17, 0, 1/5)", "equivalent_wavevectors": 12, "frequency_cm-1": 33, "speed_km_per_s": 3.4, "lifetime_ps": 40, "percent_of_heat": 1.3}], "heat_capacity_weighted_anharmonic_linewidth_percent_of_frequency": 1.4, "cubic_forces_at_classical_thermal_displacements_percent_of_harmonic": 16, "four_phonon_percent_of_heat_carrying_phonons_scattering": 11, "tunnelling_percent_of_conductivity": 1}, "structure": {"cell": {"a": 2.993, "c": 12.372}, "sites": [["Ag", "1a", 0, 0, 0], ["Au", "1d", "1/3", "2/3", 0.5], ["Ga", "2i", "2/3", "1/3", 0.2507], ["O", "2g", 0, 0, 0.1699], ["O", "2h", "1/3", "2/3", 0.3308]], "relaxed_in": "r²SCAN", "starting_structure": "a calculated one from the Open Quantum Materials Database"}, "ground_state": {"method": "r²SCAN", "program": "dft", "energy_above_hull_meV_per_atom": 4, "magnetic_order": "none"}, "notes_on_the_results": {"notes": ["The conductivity would be 22% higher without four-phonon scattering, and 2% lower in the relaxation-time approximation. The rise without four-phonon scattering is more than those collisions' share suggests, partly since it rests on modes with little other scattering, which are sampled coarsely.", "Our own correction for the longest sound waves, which phono3py's mesh samples poorly, gives 6% of the conductivity.", "By the fitted force constants, the lowest optical mode at Γ is 43 cm⁻¹, moving the atoms mostly perpendicular to c, with 71% of its kinetic energy on Ga and 29% on O (15% on O1 and 14% on O2); and the lowest mode of the waves that double the cell, at A, is 12 cm⁻¹, moving the atoms mostly perpendicular to c, with 53% of its kinetic energy on Au, 32% on Ga and 15% on O. Under 40 cm⁻¹ the fit can be off by tens of cm⁻¹, and can hide a weak instability. A mode can be low because its atoms are heavy, so these shares needn't show which atom is held most loosely.", "In its harmonic spectrum, by frozen waves, a mode at Γ or on the zone's boundary is too soft, beside the calculation's noise, to be sure of its frequency or that it's real."]}, "run_times": {"this_property": ["Drawing of randomly displaced supercells: 1 s on 4 vCPUs (AMD EPYC).", "r²SCAN single point, 112 runs: from 8 s (24 atoms, 50 k-points) to 37 s (40 atoms, 105 k-points) on 16 vCPUs (AMD EPYC), summing to 29 min.", "phono3py and FourPhonon, phonon Boltzmann transport with three-phonon scattering and randomly sampled four-phonon processes, after a fit of force constants to given forces (8 atoms, 1,445 three-phonon q-points): 3.5 min on 16 vCPUs (Intel Xeon).", "Together these used 8.7 vCPU-hours."]}}